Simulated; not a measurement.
{"material": "β-AlIn₀.₂₅Ga₀.₇₅O₃/β-Al₁.₅Ga₀.₅O₃ on β-AlIn₀.₂₅Ga₀.₇₅O₃(010)", "family": "junctions of β-Ga₂O₃'s alloys", "design": {"substrate": "beta-AlIn0.25Ga0.75O3", "face": "010", "first": "beta-AlIn0.25Ga0.75O3", "second": "beta-Al1.5Ga0.5O3"}, "junction": "β-AlIn₀.₂₅Ga₀.₇₅O₃/β-Al₁.₅Ga₀.₅O₃ on β-AlIn₀.₂₅Ga₀.₇₅O₃(010)", "structure": "β-gallia", "substrate": "β-AlIn₀.₂₅Ga₀.₇₅O₃", "face": "(010)", "method": {"program": "dft", "version": "0.2.0 for most permittivities and relaxations of superlattices", "settings": "PAW at 520 eV. Each layer is relaxed in r²SCAN as a strained bulk crystal. Its band edges are those of a dielectric-dependent hybrid, which is PBE0 with its share of exact exchange set once to the inverse of the layer's electronic permittivity in r²SCAN. r²SCAN adds the shifts from a finer k-mesh and from spin–orbit coupling. The potentials at the atoms of an r²SCAN superlattice line up the two layers, whose middles are held while the interfaces relax, and the barriers are the mean of its two interfaces'."}, "check_against_measurements": {"summary": "The barrier for electrons was compared with 10 measured junctions of β-(Al,Ga)₂O₃ on β-Ga₂O₃ (Bhuiyan et al., 2020, 2021 and 2023; Wakabayashi et al., 2018), each a valence offset from photoemission plus measured gaps, with up to 52% Al, which was rounded to eighths. Its mean error was 0.07 eV in a value and 0.12 eV in a change between two junctions, but nine of the ten come from one laboratory and are uncertain by 0.15 to 0.2 eV, and four are on (100), which isn't offered here since its calculated value depends by up to 0.2 eV on where the alloy's cell is cut. The barrier for holes, on which the type of alignment rests, failed its check, and the face's effect, alloys with In or more Al, other substrates and the gaps are unchecked.", "properties": {"barrier for electrons": {"bar": "met", "least_change_taken_as_resolved": "0.2 eV"}}, "failed": {"barrier for holes": "an error in a change of 0.133 eV, against a bar of 0.06 and 0.125 for predicting no change"}}, "warnings": "An alloy is one small ordered cell, the interfaces are undoped, and the atoms don't vibrate. Whether a layer could be grown, or would relax its strain, separate or take another structure, is untested.", "definitions": "The barrier for electrons is the second layer's conduction edge less the first's, and that for holes is the first's valence edge less the second's. Of the four methods, the last is the result, and the only one that the check against measurements speaks of. The substrate only sets the lattice in the plane. Strain is positive under tension, against a lattice that in an alloy is interpolated linearly between calculated ones.", "barriers_from_the_first_layer_into_the_second_eV": {"r²SCAN": {"electrons": 0.797, "holes": -0.114}, "HSE06": {"electrons": 0.789, "holes": -0.088}, "dielectric-dependent hybrid": {"electrons": 0.875, "holes": 0.065}, "that hybrid with spin–orbit coupling": {"electrons": 0.875, "holes": 0.065}}, "calculated_alignment": "between straddling and staggered, as one barrier is under 0.1 eV", "layers": [{"material": "β-AlIn₀.₂₅Ga₀.₇₅O₃", "is_an_ordered_model_of_an_alloy": true, "strains_along_the_cell_vectors_in_the_plane_percent": [0.0, 0.0], "principal_strains_in_the_plane_percent": [0.0, 0.0], "strain_along_the_growth_percent": -0.3, "mean_bonds_A": {"In–O": 2.127, "Al–O": 1.948, "Ga–O in tetrahedra": 1.837, "Al–O in tetrahedra": 1.793}, "electronic_permittivity_r2scan": 3.39, "share_of_exact_exchange": 0.295, "orbitals_of_the_edges_r2scan": {"valence": {"O 2p": 0.98, "Al 3p": 0.007}, "conduction": {"O 2s": 0.287, "O 2p": 0.093, "In 5s": 0.165, "Al 3s": 0.136, "Al 3p": 0.008, "Ga 4s": 0.297, "Ga 4p": 0.012}}, "gap_eV": {"r²SCAN": 3.497, "HSE06": 4.606, "dielectric-dependent hybrid": 5.796, "that hybrid with spin–orbit coupling": 5.796}, "structure_before_relaxing_A": {"symbols": ["O", "O", "O", "O", "O", "O", "O", "O", "O", "O", "O", "O", "In", "Al", "Al", "Al", "Ga", "Al", "Ga", "Ga"], "cell": [[5.767, 0.0, 0.0], [-2.839253, 11.878384, 0.0], [0.0, 0.0, 3.021]], "positions": [[0.165893, 1.959933, 0.0], [2.75563, 2.05496, 0.0], [0.07385, 5.891679, 0.0], [2.853898, 5.986706, 0.0], [0.172117, 9.823424, 0.0], [2.761854, 9.918451, 0.0], [4.273524, 0.047514, 1.5105], [1.591743, 3.884232, 1.5105], [4.18148, 3.979259, 1.5105], [-1.253733, 7.899126, 1.5105], [1.336004, 7.994153, 1.5105], [-1.345777, 11.830871, 1.5105], [2.990816, 4.038651, 0.0], [-0.063069, 7.839734, 0.0], [1.356558, 1.900541, 1.5105], [1.57119, 9.977843, 1.5105], [4.329232, 1.069055, 0.0], [-1.401485, 10.80933, 0.0], [0.018141, 4.870138, 1.5105], [2.909606, 7.008247, 1.5105]]}, "structure_after_relaxing_A": {"symbols": ["O", "O", "O", "O", "O", "O", "O", "O", "O", "O", "O", "O", "In", "Al", "Al", "Al", "Ga", "Al", "Ga", "Ga"], "cell": [[5.767, 0.0, 0.0], [-2.839253, 11.878384, 0.0], [0.0, 0.0, 3.011911]], "positions": [[0.17774, 1.760923, 0.0], [2.657158, 1.869027, 0.0], [0.135324, 6.05225, 0.0], [2.897963, 6.174111, 0.0], [0.14248, 9.848016, 0.0], [2.740309, 9.961091, 0.0], [4.241744, -0.058562, 1.505956], [1.449574, 3.752887, 1.505956], [4.366775, 3.938039, 1.505956], [-1.149983, 7.970535, 1.505956], [1.329035, 8.120868, 1.505956], [-1.397208, 11.716723, 1.505956], [2.956943, 4.051447, 0.0], [-0.007329, 7.940137, 0.0], [1.304517, 1.725999, 1.505956], [1.546488, 10.00626, 1.505956], [4.294578, 0.975095, 0.0], [-1.430703, 10.770304, 0.0], [0.063446, 4.992491, 1.505956], [2.958625, 7.216202, 1.505956]]}}, {"material": "β-Al₁.₅Ga₀.₅O₃", "is_an_ordered_model_of_an_alloy": true, "strains_along_the_cell_vectors_in_the_plane_percent": [1.76, 2.47], "principal_strains_in_the_plane_percent": [1.62, 2.85], "strain_along_the_growth_percent": -1.41, "mean_bonds_A": {"Al–O": 1.946, "Al–O in tetrahedra": 1.786, "Ga–O in tetrahedra": 1.853}, "electronic_permittivity_r2scan": 3.18, "share_of_exact_exchange": 0.315, "orbitals_of_the_edges_r2scan": {"valence": {"O 2p": 0.979, "Al 3p": 0.011}, "conduction": {"O 2s": 0.287, "O 2p": 0.089, "Al 3s": 0.258, "Al 3p": 0.016, "Ga 4s": 0.337, "Ga 4p": 0.011}}, "gap_eV": {"r²SCAN": 4.18, "HSE06": 5.306, "dielectric-dependent hybrid": 6.735, "that hybrid with spin–orbit coupling": 6.736}, "structure_before_relaxing_A": {"symbols": ["O", "O", "O", "O", "O", "O", "O", "O", "O", "O", "O", "O", "Al", "Al", "Al", "Al", "Al", "Al", "Ga", "Ga"], "cell": [[5.767, 0.0, 0.0], [-2.839253, 11.878384, 0.0], [0.0, 0.0, 2.903259]], "positions": [[0.165893, 1.959933, 0.0], [2.75563, 2.05496, 0.0], [0.07385, 5.891679, 0.0], [2.853898, 5.986706, 0.0], [0.172117, 9.823424, 0.0], [2.761854, 9.918451, 0.0], [4.273524, 0.047514, 1.45163], [1.591743, 3.884232, 1.45163], [4.18148, 3.979259, 1.45163], [-1.253733, 7.899126, 1.45163], [1.336004, 7.994153, 1.45163], [-1.345777, 11.830871, 1.45163], [2.990816, 4.038651, 0.0], [-0.063069, 7.839734, 0.0], [1.356558, 1.900541, 1.45163], [1.57119, 9.977843, 1.45163], [4.329232, 1.069055, 0.0], [-1.401485, 10.80933, 0.0], [0.018141, 4.870138, 1.45163], [2.909606, 7.008247, 1.45163]]}, "structure_after_relaxing_A": {"symbols": ["O", "O", "O", "O", "O", "O", "O", "O", "O", "O", "O", "O", "Al", "Al", "Al", "Al", "Al", "Al", "Ga", "Ga"], "cell": [[5.767, 0.0, 0.0], [-2.839253, 11.878384, 0.0], [0.0, 0.0, 2.900408]], "positions": [[0.182414, 1.847876, -0.0], [2.781167, 2.028952, 0.0], [0.081607, 5.972955, -0.0], [2.84614, 5.905429, 0.0], [0.14658, 9.849432, 0.0], [2.745333, 10.030509, 0.0], [4.266384, 0.071415, 1.450204], [1.590037, 3.812059, 1.450204], [4.144733, 3.980909, 1.450204], [-1.216986, 7.897476, 1.450204], [1.337711, 8.066325, 1.450204], [-1.338637, 11.806969, 1.450204], [2.949597, 4.008168, -0.0], [-0.021849, 7.870216, 0.0], [1.386415, 1.827889, 1.450204], [1.541332, 10.050495, 1.450204], [4.341308, 1.071218, 0.0], [-1.41356, 10.807166, -0.0], [0.00678, 4.854075, 1.450204], [2.920967, 7.024309, 1.450204]]}}], "superlattice": {"thicknesses_A": {"β-Al₁.₅Ga₀.₅O₃": 10.2, "β-AlIn₀.₂₅Ga₀.₇₅O₃": 10.5}, "atoms_held": [2, 5, 9, 12, 16, 19, 22, 25, 29, 32, 36, 39, 44, 47, 50, 53, 58, 61, 64, 67, 71, 74, 78, 81, 85, 88, 93, 96, 100, 103, 107, 110, 113, 116, 121, 124, 127, 130, 135, 138], "structure_before_relaxing_A": {"symbols": ["O", "O", "O", "O", "O", "O", "O", "O", "O", "O", "O", "O", "O", "O", "O", "O", "O", "O", "O", "O", "O", "O", "O", "O", "O", "O", "O", "O", "O", "O", "O", "O", "O", "O", "O", "O", "O", "O", "O", "O", "O", "O", "Al", "Al", "Al", "Al", "Al", "Al", "Al", "Al", "Al", "Al", "Al", "Al", "Al", "Al", "Al", "Al", "Al", "Al", "Al", "Al", "Al", "Ga", "Ga", "Ga", "Ga", "Ga", "Ga", "Ga", "O", "O", "O", "O", "O", "O", "O", "O", "O", "O", "O", "O", "O", "O", "O", "O", "O", "O", "O", "O", "O", "O", "O", "O", "O", "O", "O", "O", "O", "O", "O", "O", "O", "O", "O", "O", "O", "O", "O", "O", "O", "O", "In", "In", "In", "Al", "Al", "Al", "Al", "Al", "Al", "Al", "Al", "Al", "Al", "Al", "Ga", "Ga", "Ga", "Al", "Al", "Al", "Al", "Ga", "Ga", "Ga", "Ga", "Ga", "Ga", "Ga"], "cell": [[5.767, 0.0, 0.0], [-2.839253, 11.878384, 0.0], [0.0, 0.0, 20.693117]], "positions": [[0.182414, 1.847876, 0.0], [0.182414, 1.847876, 2.900408], [0.182414, 1.847876, 5.800816], [0.182414, 1.847876, 8.701224], [2.781167, 2.028952, 2.900408], [2.781167, 2.028952, 5.800816], [2.781167, 2.028952, 8.701224], [0.081607, 5.972955, 0.0], [0.081607, 5.972955, 2.900408], [0.081607, 5.972955, 5.800816], [0.081607, 5.972955, 8.701224], [2.84614, 5.905429, 2.900408], [2.84614, 5.905429, 5.800816], [2.84614, 5.905429, 8.701224], [0.14658, 9.849432, 0.0], [0.14658, 9.849432, 2.900408], [0.14658, 9.849432, 5.800816], [0.14658, 9.849432, 8.701224], [2.745333, 10.030509, 2.900408], [2.745333, 10.030509, 5.800816], [2.745333, 10.030509, 8.701224], [4.266384, 0.071415, 1.450204], [4.266384, 0.071415, 4.350612], [4.266384, 0.071415, 7.25102], [1.590037, 3.812059, 1.450204], [1.590037, 3.812059, 4.350612], [1.590037, 3.812059, 7.25102], [1.590037, 3.812059, 10.151428], [4.144733, 3.980909, 1.450204], [4.144733, 3.980909, 4.350612], [4.144733, 3.980909, 7.25102], [-1.216986, 7.897476, 1.450204], [-1.216986, 7.897476, 4.350612], [-1.216986, 7.897476, 7.25102], [-1.216986, 7.897476, 10.151428], [1.337711, 8.066325, 1.450204], [1.337711, 8.066325, 4.350612], [1.337711, 8.066325, 7.25102], [-1.338637, 11.806969, 1.450204], [-1.338637, 11.806969, 4.350612], [-1.338637, 11.806969, 7.25102], [-1.338637, 11.806969, 10.151428], [2.949597, 4.008168, 0.0], [2.949597, 4.008168, 2.900408], [2.949597, 4.008168, 5.800816], [2.949597, 4.008168, 8.701224], [-0.021849, 7.870216, 2.900408], [-0.021849, 7.870216, 5.800816], [-0.021849, 7.870216, 8.701224], [1.386415, 1.827889, 1.450204], [1.386415, 1.827889, 4.350612], [1.386415, 1.827889, 7.25102], [1.541332, 10.050495, 1.450204], [1.541332, 10.050495, 4.350612], [1.541332, 10.050495, 7.25102], [1.541332, 10.050495, 10.151428], [4.341308, 1.071218, 0.0], [4.341308, 1.071218, 2.900408], [4.341308, 1.071218, 5.800816], [4.341308, 1.071218, 8.701224], [-1.41356, 10.807166, 2.900408], [-1.41356, 10.807166, 5.800816], [-1.41356, 10.807166, 8.701224], [0.00678, 4.854075, 1.450204], [0.00678, 4.854075, 4.350612], [0.00678, 4.854075, 7.25102], [2.920967, 7.024309, 1.450204], [2.920967, 7.024309, 4.350612], [2.920967, 7.024309, 7.25102], [2.920967, 7.024309, 10.151428], [0.17774, 1.760923, 11.657383], [0.17774, 1.760923, 14.669294], [0.17774, 1.760923, 17.681205], [2.657158, 1.869027, 11.657383], [2.657158, 1.869027, 14.669294], [2.657158, 1.869027, 17.681205], [2.657158, 1.869027, -0.0], [0.135324, 6.05225, 11.657383], [0.135324, 6.05225, 14.669294], [0.135324, 6.05225, 17.681205], [2.897963, 6.174111, 11.657383], [2.897963, 6.174111, 14.669294], [2.897963, 6.174111, 17.681205], [2.897963, 6.174111, -0.0], [0.14248, 9.848016, 11.657383], [0.14248, 9.848016, 14.669294], [0.14248, 9.848016, 17.681205], [2.740309, 9.961091, 11.657383], [2.740309, 9.961091, 14.669294], [2.740309, 9.961091, 17.681205], [2.740309, 9.961091, -0.0], [1.402491, 11.819822, 10.151428], [1.402491, 11.819822, 13.163339], [1.402491, 11.819822, 16.17525], [1.402491, 11.819822, 19.187161], [1.449574, 3.752887, 13.163339], [1.449574, 3.752887, 16.17525], [1.449574, 3.752887, 19.187161], [4.366775, 3.938039, 10.151428], [4.366775, 3.938039, 13.163339], [4.366775, 3.938039, 16.17525], [4.366775, 3.938039, 19.187161], [-1.149983, 7.970535, 13.163339], [-1.149983, 7.970535, 16.17525], [-1.149983, 7.970535, 19.187161], [1.329035, 8.120868, 10.151428], [1.329035, 8.120868, 13.163339], [1.329035, 8.120868, 16.17525], [1.329035, 8.120868, 19.187161], [-1.397208, 11.716723, 13.163339], [-1.397208, 11.716723, 16.17525], [-1.397208, 11.716723, 19.187161], [2.956943, 4.051447, 11.657383], [2.956943, 4.051447, 14.669294], [2.956943, 4.051447, 17.681205], [-0.007329, 7.940137, 11.657383], [-0.007329, 7.940137, 14.669294], [-0.007329, 7.940137, 17.681205], [-0.007329, 7.940137, -0.0], [1.304517, 1.725999, 10.151428], [1.304517, 1.725999, 13.163339], [1.304517, 1.725999, 16.17525], [1.304517, 1.725999, 19.187161], [1.546488, 10.00626, 13.163339], [1.546488, 10.00626, 16.17525], [1.546488, 10.00626, 19.187161], [4.294578, 0.975095, 11.657383], [4.294578, 0.975095, 14.669294], [4.294578, 0.975095, 17.681205], [-1.430703, 10.770304, 11.657383], [-1.430703, 10.770304, 14.669294], [-1.430703, 10.770304, 17.681205], [-1.430703, 10.770304, -0.0], [0.063446, 4.992491, 10.151428], [0.063446, 4.992491, 13.163339], [0.063446, 4.992491, 16.17525], [0.063446, 4.992491, 19.187161], [2.958625, 7.216202, 13.163339], [2.958625, 7.216202, 16.17525], [2.958625, 7.216202, 19.187161]]}, "structure_after_relaxing_A": {"symbols": ["O", "O", "O", "O", "O", "O", "O", "O", "O", "O", "O", "O", "O", "O", "O", "O", "O", "O", "O", "O", "O", "O", "O", "O", "O", "O", "O", "O", "O", "O", "O", "O", "O", "O", "O", "O", "O", "O", "O", "O", "O", "O", "Al", "Al", "Al", "Al", "Al", "Al", "Al", "Al", "Al", "Al", "Al", "Al", "Al", "Al", "Al", "Al", "Al", "Al", "Al", "Al", "Al", "Ga", "Ga", "Ga", "Ga", "Ga", "Ga", "Ga", "O", "O", "O", "O", "O", "O", "O", "O", "O", "O", "O", "O", "O", "O", "O", "O", "O", "O", "O", "O", "O", "O", "O", "O", "O", "O", "O", "O", "O", "O", "O", "O", "O", "O", "O", "O", "O", "O", "O", "O", "O", "O", "In", "In", "In", "Al", "Al", "Al", "Al", "Al", "Al", "Al", "Al", "Al", "Al", "Al", "Ga", "Ga", "Ga", "Al", "Al", "Al", "Al", "Ga", "Ga", "Ga", "Ga", "Ga", "Ga", "Ga"], "cell": [[5.767, 0.0, 0.0], [-2.839253, 11.878384, 0.0], [0.0, 0.0, 20.693117]], "positions": [[0.178525, 1.7835, -0.035547], [0.185654, 1.833159, 2.884084], [0.182414, 1.847876, 5.800816], [0.180721, 1.790482, 8.708736], [2.781549, 2.02391, 2.887484], [2.781167, 2.028952, 5.800816], [2.778559, 2.004813, 8.70581], [0.098532, 6.013512, -0.015651], [0.078573, 5.972383, 2.893218], [0.081607, 5.972955, 5.800816], [0.10309, 6.018631, 8.6921], [2.838441, 5.911754, 2.888189], [2.84614, 5.905429, 5.800816], [2.852975, 5.931176, 8.742143], [0.137884, 9.837447, -0.027369], [0.14204, 9.844454, 2.892004], [0.14658, 9.849432, 5.800816], [0.142924, 9.842131, 8.701568], [2.742067, 10.032732, 2.890195], [2.745333, 10.030509, 5.800816], [2.74565, 9.997982, 8.715335], [4.261677, 0.056538, 1.43762], [4.266384, 0.071415, 4.350612], [4.265515, 0.060555, 7.243415], [1.58333, 3.810497, 1.441214], [1.590037, 3.812059, 4.350612], [1.589691, 3.813923, 7.241602], [1.53087, 3.781925, 10.031436], [4.137439, 3.998834, 1.465495], [4.144733, 3.980909, 4.350612], [4.146394, 3.992597, 7.221404], [-1.223023, 7.895065, 1.429719], [-1.216986, 7.897476, 4.350612], [-1.220973, 7.900244, 7.253108], [-1.186951, 7.933119, 10.179337], [1.336289, 8.070147, 1.431755], [1.337711, 8.066325, 4.350612], [1.339406, 8.069706, 7.25075], [-1.341089, 11.78519, 1.416237], [-1.338637, 11.806969, 4.350612], [-1.340645, 11.790075, 7.265036], [-1.368587, 11.758137, 10.199481], [2.9451, 4.001111, 0.029055], [2.946486, 4.00839, 2.907064], [2.949597, 4.008168, 5.800816], [2.947808, 4.002071, 8.647576], [-0.027749, 7.872437, 2.890283], [-0.021849, 7.870216, 5.800816], [-0.020772, 7.897864, 8.703173], [1.381349, 1.805399, 1.423372], [1.386415, 1.827889, 4.350612], [1.383325, 1.806168, 7.259301], [1.542769, 10.040689, 1.428775], [1.541332, 10.050495, 4.350612], [1.543267, 10.044968, 7.254479], [1.542924, 10.023884, 10.182774], [4.327561, 1.040602, -0.025638], [4.340694, 1.059449, 2.889365], [4.341308, 1.071218, 5.800816], [4.331193, 1.047158, 8.70074], [-1.415066, 10.808048, 2.887244], [-1.41356, 10.807166, 5.800816], [-1.420437, 10.788367, 8.723113], [0.002009, 4.870245, 1.427756], [0.00678, 4.854075, 4.350612], [0.006991, 4.867803, 7.260029], [2.914793, 7.018253, 1.423549], [2.920967, 7.024309, 4.350612], [2.919088, 7.022066, 7.258818], [2.93716, 7.114834, 10.159892], [0.183216, 1.814143, 11.661632], [0.17774, 1.760923, 14.669294], [0.177994, 1.801388, 17.68893], [2.668829, 1.884033, 11.671532], [2.657158, 1.869027, 14.669294], [2.665749, 1.877676, 17.673865], [2.776936, 2.003869, -0.031964], [0.106353, 6.001392, 11.645408], [0.135324, 6.05225, 14.669294], [0.10247, 6.002024, 17.711455], [2.878322, 6.147643, 11.702699], [2.897963, 6.174111, 14.669294], [2.876158, 6.143589, 17.64869], [2.846549, 5.931025, -0.065735], [0.143044, 9.84779, 11.654506], [0.14248, 9.848016, 14.669294], [0.138209, 9.84255, 17.700372], [2.736785, 9.991197, 11.671608], [2.740309, 9.961091, 14.669294], [2.72963, 9.992852, 17.682782], [2.741179, 9.999156, -0.040206], [1.413289, 11.878292, 10.114557], [1.403143, 11.826132, 13.157826], [1.402491, 11.819822, 16.17525], [1.407475, 11.875519, 19.245617], [1.464857, 3.753854, 13.147619], [1.449574, 3.752887, 16.17525], [1.527238, 3.777098, 19.320455], [4.255388, 3.961245, 9.969059], [4.36349, 3.927584, 13.14515], [4.366775, 3.938039, 16.17525], [4.243901, 3.967668, 19.384191], [-1.147733, 7.969112, 13.164258], [-1.149983, 7.970535, 16.17525], [-1.190517, 7.925953, 19.181245], [1.332975, 8.094261, 10.178497], [1.326048, 8.119622, 13.162772], [1.329035, 8.120868, 16.17525], [1.331136, 8.090969, 19.181445], [-1.394985, 11.730151, 13.175075], [-1.397208, 11.716723, 16.17525], [-1.371746, 11.753964, 19.161539], [2.978518, 4.04919, 11.609069], [2.956943, 4.051447, 14.669294], [2.976245, 4.039123, 17.728563], [-0.012419, 7.912618, 11.657315], [-0.007329, 7.940137, 14.669294], [-0.017806, 7.913143, 17.696878], [-0.026329, 7.894327, -0.027058], [1.347354, 1.771596, 10.173348], [1.314112, 1.745982, 13.171061], [1.304517, 1.725999, 16.17525], [1.340706, 1.769899, 19.187409], [1.54412, 10.008173, 13.1658], [1.546488, 10.00626, 16.17525], [1.540236, 10.019093, 19.180298], [4.312682, 0.986638, 11.655138], [4.294578, 0.975095, 14.669294], [4.307159, 0.969045, 17.693509], [-1.425176, 10.781271, 11.679498], [-1.430703, 10.770304, 14.669294], [-1.429382, 10.776515, 17.678302], [-1.423464, 10.788923, -0.047757], [0.040523, 4.915186, 10.146382], [0.067707, 4.976635, 13.17137], [0.063446, 4.992491, 16.17525], [0.036394, 4.914495, 19.216736], [2.958541, 7.219125, 13.173976], [2.958625, 7.216202, 16.17525], [2.933194, 7.104153, 19.200233]]}}, "run_times": ["r²SCAN relaxation of a strained layer in the DFT code, 2 runs (20 atoms): 19 to 58 s each on 16 vCPUs (AMD EPYC, Intel Xeon).", "r²SCAN bands and permittivity of a strained layer in the DFT code, 2 runs (20 atoms): 52 to 128 s each on 16 vCPUs (AMD EPYC, Intel Xeon).", "r²SCAN, HSE06, dielectric-dependent hybrid and spin–orbit levels of a strained layer in the DFT code, 2 runs (20 atoms): 65 to 66 s each on 16 vCPUs (AMD EPYC, Intel Xeon).", "r²SCAN relaxation of the superlattice (140 atoms): 77 s on 16 vCPUs (AMD EPYC)."]}